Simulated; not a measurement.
{"formula": "TmCo2B2C", "space_group": "I4/mmm", "property": "plasma frequency and Fermi velocity", "method": {"name": "r²SCAN", "program": "Our DFT code and BoltzTraP2 26.3.1", "known_error": "In our tests on 28 metals, its plasma frequencies missed the measured ones by 13% in the median and were mostly too high, most of all in the magnets Fe and FeSn, at 1.7 and 2.6 times the measured."}, "notes": ["BoltzTraP2 interpolated the bands from 164 irreducible k-points. The sums over the Fermi surface are at 300 K, without spin–orbit coupling. The plasma frequency is Drude's, unscreened. All electrons are taken to have one mean free path λ, which isn't calculated. Correlations that make electrons heavier are left out.", "These are the figures of the magnetic order that is given, and can change much with that order.", "The remaining notes are on the crystal's structure and ground state.", "Tm is calculated as trivalent, with its 4f electrons held in the core, so their moment and levels are left out. Its PAW file is pslibrary's, regenerated with an added f projector that was set by agreement with VASP.", "r²SCAN puts the magnetic metals Cr, Fe and Co too low in energy beside many of their compounds, so one that has been made can seem unstable, most of all where that element is among its competing phases.", "r²SCAN can give a metal moments that are too large, or that the real one lacks, and can choose the wrong order."], "structure": {"cell": {"a": 3.442, "c": 10.607}, "sites": [["Tm", "2a", 0, 0, 0], ["Co", "4d", 0, 0.5, 0.25], ["B", "4e", 0, 0, 0.3588], ["C", "2b", 0, 0, 0.5]], "relaxed_in": "r²SCAN", "starting_structure": "a calculated one from the Materials Project"}, "values": {"plasma_frequency_eV": 3.22, "rms_fermi_velocity_1e5_m_per_s": 3.04, "resistivity_times_mean_free_path_1e-16_ohm_m2": 15.4, "lowest_plasma_frequency_eV": 2.59, "highest_plasma_frequency_eV": 3.49, "resistivity_times_mean_free_path_along_best_axis_1e-16_ohm_m2": 13.2, "resistivity_times_mean_free_path_along_worst_axis_1e-16_ohm_m2": 23.2}, "ground_state": {"method": "r²SCAN", "program": "our DFT code", "energy_above_hull_meV_per_atom": 22, "magnetic_order_without_4f_moments": "antiferromagnetic"}, "notes_on_the_results": {"notes": ["The plasma frequency is 3.49 eV in the ab plane and 2.59 along c, with a root mean square of 3.22. On their own k-mesh, these sums have 0.45 states per eV and atom at the Fermi level.", "The resistivity times λ is 13.2 × 10⁻¹⁶ Ω m² in the ab plane and 23.2 along c, with a harmonic mean of 15.4."]}, "run_times": {"this_property": ["Our DFT code, r²SCAN single point with band energies, 3 runs (12 atoms, 726 k-points, spin-polarised): from 16 s (bands at 164 k-points) to 24 s (bands at 320 k-points) on 16 vCPUs (AMD EPYC), summing to 59 s.", "BoltzTraP2, band interpolation and Boltzmann transport, 2 runs (12 atoms, 16 bands): 5 s (72 irreducible k-points) and 5 s (164 irreducible k-points) on 4 vCPUs (AMD EPYC).", "Together these used 16 vCPU-minutes."]}}